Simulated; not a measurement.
{"fragment": "Ru(cyclo[CH2CHCHCHCHCH])", "formula": "RuC6H7", "covered_by": "O*, 18 in the cell, or 13.3 a nm²", "face": "Ru(10-15)", "about": "Part of a network of reactions for the thermal atomic layer deposition of Ru on itself. The slab was cut from the crystal at rev-vdW-DF2's lattice (a = 2.711, c = 4.276 Å), and is 7.2 Å thick, with its lowest 50% of atoms held. It has narrow (0001) terraces, between steps of both close-packed sorts. In rev-vdW-DF2's tests of this slab with Cl, CO and an adatom, a finer k-mesh than the energies' moved an energy of adsorption by up to 0.01 eV (0.6%), a wider cell (where the site was the same) by 0.01 eV (0.6%), and more held layers by 0.13 eV (7.0%), where the percentages are of those energies' mean size.", "method": "Plane-wave PAW DFT in our DFT code. rev-vdW-DF2 made the structures and vibrations, from starts that learned potentials proposed, and r²SCAN+rVV10, optB88-vdW and RPBE are single points on those structures. optB88-vdW is close kin to rev-vdW-DF2, so their agreement shows little. RPBE has no dispersion, so it binds large fragments too weakly, to the slab and to each other. A star marks what is adsorbed. Energies are electronic, with no zero-point energy unless they say so. PET-MAD ran with D3 dispersion. The slab is Ru80, with its lowest 40 atoms held, in a cell of 1.35 nm² by 25 Å, with a dipole correction. Its k-mesh is 2×2 shifted for structures and 3×3 for energies, which are extrapolated from a Gaussian smearing of 0.2 eV. Each energy had a search for lower electronic states. rev-vdW-DF2's also tested for a magnet, and the other methods have spin only where it found one. In a bond or a structure the slab's atoms are marked (s) and the layer's (l), and z is from the slab's highest atom under the layer alone. Atoms count as bonded within 1.22 times the sum of their covalent radii plus 0.1 Å, and hollows of different stacking aren't told apart. Wavenumbers are with the slab held still, so by the reduced mass the stretch of a bond to one of its atoms is too low, by up to about half where that atom is much the lighter. The layer is held still too, so the stretch of a heavy atom's bond to one of its light atoms can be several times too low. The layer's copies are spectators, and whatever the equation names is added to them. Every structure has that same count, which stay whole on the slab but are arranged anew, and its energy is taken against the layer alone, as its own search arranged it, which needn't be the lowest way. What is added can squeeze the spectators into the rest of a small cell, which can cost more than on a wide face at this coverage. Only a metal atom that is added, bare or in a complex, may bond to spectators, and not if one of its ligands is their like. Any other bond to one counts as another species, and so as another step. Whether such a layer would form, or last at a process's temperature, isn't tested here.", "the_layer_alone_in_rev-vdW-DF2": {"copies_by_their_bonds": {"O to 3 Ru": 13, "O to 2 Ru": 5}}, "known_errors": ["Against 9 binding energies of H, O and small molecules on Ru, Rh and Ir, derived from measurements, the mean absolute error was 0.33 eV (29% of the mean size) in rev-vdW-DF2, 0.49 (43%) in r²SCAN+rVV10, 0.33 (29%) in optB88-vdW and 0.29 (25%) in RPBE. In rev-vdW-DF2, all of them were too strong. RPBE's error is mostly that of NH₃ and two alkanes, which it binds too weakly or not at all. In rev-vdW-DF2, 7 differences between them of over 0.2 eV (0.61 on average) were 25% off, and 100% had the right sign. So rev-vdW-DF2 missed our pass mark (0.2 eV and 25%, with differences under 50% off and 85% right in sign). Trends between faces are barely tested. No measured case had a halogen, a precursor or a large ligand, or was on Mo or a compound.", "In all 26 whole reactions that were checked against tabulated enthalpies (of metal halides, carbonyls and RuO₄), all four methods put the way from the gaseous precursor to the film too far uphill, by a mean 1.6 to 1.9 eV a molecule (47% to 57% of the mean size). Their spread doesn't show this error, and how it's shared among the steps is unknown.", "That check is of clean faces. Among spectators only two values were checked, water's binding among O on Ru and CO's barrier to burning among O on Rh (with 0.44 of a layer, against the measured 0.5), and the mean absolute error was 0.18 eV (20% of the mean size) in rev-vdW-DF2, 0.33 (37%) in r²SCAN+rVV10, 0.18 (21%) in optB88-vdW and 0.27 (30%) in RPBE. These are too few for a pass.", "A lower arrangement may exist. A fragment that is no step's reactant has seldom had such a start.", "Of 161 random states and tops on covered faces, a search twice as long from another seed found one lower by over 0.1 eV for 29 (18%), by 1.12 eV at most, and only a higher one for 25. It found one for 1 of the 2 that had none.", "In 14 random cases with no spin in the narrower cells, VASP's r²SCAN+rVV10 gave the saddles' heights over their two ends within 0.008 eV of this program's on average (1.0% of their mean size), and 0.04 eV at worst."], "search": "The learned potential PET-MAD relaxed 64 starts, and then 32 changes to the lowest. Some were set aside, as two spectators came within bonding distance (2 starts). Another learned potential relaxed the lowest again. DFT relaxed 5 of the proposed structures.", "reaction": "Ru(solid) + 6 CH4(g) → Ru(cyclo[CH2CHCHCHCHCH])* + 8.5 H2(g)", "its_energy_eV": {"covered": {"rev-vdW-DF2": 5.89, "r²SCAN+rVV10": 6.35, "optB88-vdW": 5.68, "RPBE": 7.92, "range": "2.24 eV, 35% of their mean size (0.67 eV without RPBE)", "signs": "agree"}, "clean": {"rev-vdW-DF2": 4.12, "r²SCAN+rVV10": 4.62, "optB88-vdW": 4.15, "RPBE": 6.17}}, "rise_from_the_clean_face_eV": {"rev-vdW-DF2": 1.77, "r²SCAN+rVV10": 1.74, "optB88-vdW": 1.53, "RPBE": 1.75, "range": "0.24 eV, 14% of their mean size (0.24 eV without RPBE)", "signs": "agree"}, "in_rev-vdW-DF2": {"bonded": "Ru to 1 Ru; Ru to a spectator's O (×3)", "bonded_on_the_clean_face": "Ru to 5 Ru; C to 1 Ru (×4)", "bonds_to_the_slab_Å": {"Ru1–Ru(s)": [2.6]}, "own_bonds_Å": {"Ru1–C2": 2.25, "Ru1–C4": 2.21, "C2–C4": 1.41, "Ru1–C6": 2.14, "C4–C6": 1.43, "C6–C8": 1.52, "Ru1–C11": 2.18, "C8–C11": 1.51, "Ru1–C13": 2.17, "C2–C13": 1.44, "C11–C13": 1.41}, "bader_charge_e": 1.23, "bader_charges_e": {"Ru1": 0.99, "C2": -0.08, "C4": -0.07, "C6": -0.08, "C8": 0.07, "C11": -0.07, "C13": -0.09}, "work_function_eV": {"the_layer_alone": 6.83, "with_it": 5.29}, "wavenumbers_cm-1": "55 75 111 132 150 180 301 341 353 367 448 543 571 578 791 846 862 879 915 951 961 982 996 1021 1074 1122 1133 1158 1266 1304 1375 1406 1422 1439 1474 2896 3012 3062 3068 3079 3082 3107", "to_the_nearest_spectators_Å": ["Ru1–O(l) 2.05", "Ru1–O(l) 2.13", "Ru1–O(l) 2.27", "H3–O(l) 2.19"], "structure_Å": "Ru1 0.00 0.00 1.42; C2 -1.43 0.96 2.86; H3 -2.28 1.58 2.57; C4 -1.58 -0.45 2.89; H5 -2.54 -0.90 2.62; C6 -0.40 -1.23 3.12; H7 -0.47 -2.31 2.97; C8 0.72 -0.65 3.95; H9 0.48 -0.54 5.03; H10 1.62 -1.28 3.87; C11 0.97 0.67 3.25; H12 1.98 1.07 3.15; C13 -0.12 1.53 2.95; H14 0.05 2.57 2.67; Ru(s) 1.93 0.28 -0.30; O(l) 1.78 -0.98 1.23; O(l) -0.61 -1.20 -0.23; O(l) -0.89 1.35 -0.18; O(l) -3.66 1.10 0.94"}, "notes": ["Ru(cyclo[CH2CHCHCHCHCH])* is bound differently on the clean face (Ru to 5 Ru; C to 1 Ru (×4)), so the two faces' values are of unlike states."], "doubts": ["Some of these results are doubtful; see the notes after them."], "notes_on_the_results": {"doubts": ["Ru(cyclo[CH2CHCHCHCHCH])* on the clean face has a ring that lies on the slab, and holds its Ru by only one carbon, so it's well on the way to splitting."]}, "run_times": ["a search for a fragment's layers with the learned potential PET-MAD (112 atoms): 3,385 s on 16 vCPUs (AMD EPYC).", "anneals by molecular dynamics, and relaxations with a learned potential, and not DFT (98 atoms): 121 s on one shared H100.", "relaxations with a learned potential, and not DFT, 2 runs (98 to 112 atoms): 1 to 3 s each on one shared H100.", "rev-vdW-DF2 relaxation of a slab in our DFT code, 9 runs (98 to 112 atoms): 94 to 1,801 s each on 16 vCPUs (AMD EPYC, Intel Xeon).", "rev-vdW-DF2 single point on a slab in our DFT code, with a search for lower electronic states, 5 runs (98 to 112 atoms): 41 to 1,660 s each on 16 vCPUs (AMD EPYC, Intel Xeon).", "a search for a fragment's poses with the learned potential PET-MAD (94 atoms): 764 s on 16 vCPUs (Intel Xeon).", "a search for a fragment's poses among spectators with the learned potential PET-MAD (112 atoms): 525 s on 16 vCPUs (AMD EPYC).", "r²SCAN+rVV10 single point on a slab in our DFT code, with a search for lower electronic states, 2 runs (98 to 112 atoms): 485 to 934 s each on 16 vCPUs (Intel Xeon).", "optB88-vdW single point on a slab in our DFT code, with a search for lower electronic states, 2 runs (98 to 112 atoms): 88 to 127 s each on 16 vCPUs (AMD EPYC).", "RPBE single point on a slab in our DFT code, with a search for lower electronic states, 2 runs (98 to 112 atoms): 122 to 127 s each on 16 vCPUs (Intel Xeon).", "rev-vdW-DF2 force constants of an adsorbate by finite differences in our DFT code, 3 runs (112 atoms): 761 to 4,053 s each on 16 vCPUs (AMD EPYC, Intel Xeon)."]}